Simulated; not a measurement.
{"formula": "In2Se5", "space_group": "C2/m", "property": "phonon spectrum", "method": {"name": "harmonic phonons by finite displacements in r²SCAN+rVV10", "program": "Our DFT code for the forces and phonopy 4.13 for the interpolation, with our own scripts for the force constants and sums", "known_error": "In our tests of r²SCAN, 11 of 136 crystals with a measured structure had an imaginary mode, and in 7 crystals whose lowest mode was at 20i to 73i cm⁻¹, VASP's lay within 9 cm⁻¹ of it."}, "notes": ["The force constants are from frozen waves at 6 distinct wavevectors, on a superlattice that is at least 7 Å across.", "The LO–TO splitting is from Born charges and ε∞ found by perturbation theory in our DFT code with r²SCAN.", "The optical frequencies at Γ are without the shift of the longitudinal modes.", "The zone's boundary is listed only where a wave doubles the cell.", "The dispersion's lines are in the reciprocal axes of the conventional cell, and run from Γ up to the wave that doubles the primitive cell. A point with * is interpolated, which is least sure for the lowest branches, and can make a real mode imaginary. At ζ = 0 the longitudinal modes have their shift for that direction. On a superlattice under 10 Å across, a low mode with * can be off by half or more, as one was in our test of HfVGe.", "A negative frequency is an imaginary one.", "Wavevectors q are in the reciprocal axes of the conventional cell."], "caution": "Some of these results are doubtful; see the notes after them.", "structure": {"cell": {"a": 12.684, "b": 3.935, "c": 9.192, "beta": 123.75}, "sites": [["In", "4i", 0.3883, 0, 0.6129], ["Se", "2a", 0, 0, 0], ["Se", "4i", 0.1761, 0, 0.6113], ["Se", "4i", 0.4022, 0, 0.0926]], "relaxed_in": "r²SCAN+rVV10", "starting_structure": "a calculated one from the Open Quantum Materials Database"}, "values": {"has_imaginary_modes": true, "most_imaginary_frequency_cm-1": -96, "most_imaginary_at": "Γ", "highest_frequency_cm-1": 261, "optical_frequencies_at_gamma_cm-1": [-96, 43, 46, 50, 65, 90, 124, 136, 148, 151, 164, 172, 178, 180, 183, 202, 249, 255], "highest_longitudinal_frequency_at_gamma_cm-1": 258, "frequencies_at_zone_boundary_cm-1": {"q = (0, 0, 1/2)": [-94, 26, 27, 32, 37, 43, 52, 66, 85, 130, 136, 148, 155, 166, 172, 180, 181, 192, 198, 253, 260], "q = (1, 0, 1/2)": [-89, 23, 25, 40, 42, 44, 46, 64, 92, 124, 134, 148, 153, 158, 172, 180, 181, 184, 218, 248, 258], "q = (1, 0, 0)": [-88, 24, 29, 42, 42, 45, 51, 65, 88, 129, 135, 150, 156, 157, 172, 181, 182, 187, 213, 246, 261], "q = (1/2, 1/2, 0)": [-86, 50, 53, 59, 59, 72, 98, 100, 103, 127, 127, 135, 147, 149, 157, 187, 191, 202, 206, 242, 248], "q = (1/2, 1/2, 1/2)": [-84, 49, 52, 56, 64, 70, 98, 99, 104, 127, 127, 135, 150, 150, 156, 188, 191, 201, 207, 242, 248]}, "dispersion_cm-1": {"(ζ, 0, 0)": {"ζ = 0": [-96, 0, 0, 0, 43, 46, 50, 65, 90, 125, 136, 151, 160, 164, 172, 179, 180, 183, 204, 254, 255], "ζ = 1/4*": [-95, 9, 10, 15, 43, 45, 51, 65, 88, 126, 136, 151, 159, 164, 172, 180, 180, 184, 206, 251, 258], "ζ = 1/2*": [-92, 18, 18, 28, 42, 45, 51, 65, 87, 128, 135, 151, 157, 162, 172, 180, 181, 185, 209, 248, 261], "ζ = 3/4*": [-90, 23, 25, 38, 42, 45, 51, 65, 87, 128, 135, 150, 155, 159, 172, 181, 182, 186, 212, 247, 261], "ζ = 1": [-88, 24, 29, 42, 42, 45, 51, 65, 88, 129, 135, 150, 156, 157, 172, 181, 182, 187, 213, 246, 261]}, "(0, ζ, 0)": {"ζ = 0": [0, 0, 0, 41, 45, 50, 65, 90, 120, 124, 136, 147, 151, 164, 178, 180, 183, 202, 205, 249, 255], "ζ = 1/4*": [-32, 27, 42, 48, 66, 89, 90, 94, 102, 122, 133, 144, 150, 156, 161, 183, 185, 202, 207, 241, 252], "ζ = 1/2*": [-86, 49, 52, 55, 68, 70, 99, 99, 103, 126, 128, 135, 147, 148, 158, 187, 191, 201, 206, 242, 248], "ζ = 3/4*": [-19, 37, 38, 52, 59, 89, 90, 94, 106, 125, 127, 132, 149, 156, 159, 182, 187, 194, 212, 245, 251], "ζ = 1": [-88, 24, 29, 42, 42, 45, 51, 65, 88, 129, 135, 150, 156, 157, 172, 181, 182, 187, 213, 246, 261]}, "(0, 0, ζ)": {"ζ = 0": [-96, 0, 0, 0, 43, 45, 50, 65, 90, 127, 136, 151, 158, 164, 172, 180, 183, 183, 205, 255, 257], "ζ = 1/8*": [-95, 7, 9, 15, 43, 44, 50, 65, 89, 127, 136, 151, 157, 165, 172, 180, 182, 185, 204, 255, 258], "ζ = 1/4*": [-95, 14, 17, 28, 41, 41, 51, 65, 88, 129, 136, 150, 155, 165, 172, 180, 181, 187, 202, 254, 259], "ζ = 3/8*": [-94, 21, 24, 35, 39, 40, 52, 65, 86, 130, 136, 149, 155, 166, 172, 180, 181, 190, 200, 254, 259], "ζ = 1/2": [-94, 26, 27, 32, 37, 43, 52, 66, 85, 130, 136, 148, 155, 166, 172, 180, 181, 192, 198, 253, 260]}}, "density_of_states": {"bin_width_cm-1": 20, "percent_of_modes": [1, 6, 12, 6, 9, 4, 12, 13, 4, 12, 7, 0, 9, 0], "percent_imaginary": 3.9}, "mean_frequency_cm-1": null, "zero_point_energy_meV_per_atom": null, "vibrational_entropy_J_per_K_mol_atoms": null, "isochoric_heat_capacity_J_per_K_mol_atoms": null}, "ground_state": {"method": "r²SCAN+rVV10", "program": "our DFT code", "energy_above_hull_meV_per_atom": 55, "magnetic_order": "none"}, "notes_on_the_results": {"notes": ["There are imaginary modes at 6 of the 6 wavevectors that were calculated. The lowest calculated mode is 96i cm⁻¹ at Γ. It has 100% of its kinetic energy on Se, and moves the atoms mostly along b. Se moves furthest. So the crystal would distort at 0 K, unless zero-point motion prevents it. Heat can make such a structure stable, which harmonic phonons can't show.", "The sums over the modes don't count as values, since they need every mode to be real. With every imaginary mode, which is 3.9% of all, taken as a real one of the same size, the sums over the zone give a mean frequency of 129 cm⁻¹, a zero-point energy of 24.0 meV per atom, and at 298 K an entropy of 41.8 and a heat capacity of 24.0 J/(K·mol of atoms). The lowest gap in the spectrum runs from 218 to 240 cm⁻¹.", "The remaining notes are on the crystal's structure and ground state.", "Another structure of this formula, one built by analogy with a form of In₂Te₅, in space group Cc, lies 36 meV per atom below the crystal.", "At its size, the gap in r²SCAN+rVV10 is typically 20 to 40% too narrow, by our tests, and can be under half the real one."]}, "run_times": {"this_property": ["Our DFT code, r²SCAN+rVV10 single point (7 atoms, 160 k-points): 17 s on 4 vCPUs (AMD EPYC).", "Our DFT code, r²SCAN+rVV10 single point, 64 runs: from 9 s (7 atoms, 160 k-points) to 25 s (14 atoms, 80 k-points) on 16 vCPUs (AMD EPYC), summing to 16 min.", "Our DFT code, r²SCAN DFPT permittivity and Born charges with their ground state (7 atoms, 120 k-points, further k-points of its own for the field's response): 2.8 min on 4 vCPUs (Intel Xeon Platinum 8488C).", "phonopy, phonon spectrum and thermal properties from given force constants (7 atoms): 2 s on 4 vCPUs (Intel Xeon).", "phonopy, phonon density of states from given force constants (7 atoms): 2 s on 4 vCPUs (Intel Xeon).", "phonopy, phonon dispersion from given force constants (7 atoms): 1 s on 4 vCPUs (Intel Xeon).", "Together these used 4.5 vCPU-hours."]}}